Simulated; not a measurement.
{"property": "how strain changes a point defect's energies", "host": "rock-salt TiN", "formula": "TiN", "defect": "Y on a site of Ti", "symbol": "Y_Ti", "method": "Plane-wave PAW DFT, in a supercell of 128 sites with 6×6×6 k-points, Methfessel–Paxton smearing of 0.2 eV and the defect's own symmetry, at 0 K and without vibrations, dispersion or spin–orbit coupling. It started on that site and was rattled and relaxed, and no other site was searched. PBEsol relaxed the atoms to 0.005 eV/Å without strain, and to 0.01 at each strain of the series. r²SCAN and RPBE each moved the atoms again, without strain. Each method has its own lattice and elastic constants, and its cutoff's middle is 510 eV in PBEsol, 570 eV in r²SCAN and 510 eV in RPBE. Each relaxed cell was searched for lower electronic states of that symmetry. A strained one starts from the unstrained structure and magnetic order, so another form may come lower under strain. Dipoles come from the stress less the perfect supercell's, averaged over the defect's own symmetry.", "known_error": "On about 4×4×4 k-points the main method (PBEsol, or RPBE in Fe, Co and Ni) missed 63 measured volumes of solutes and vacancies in elemental metals by just over 25% of their mean size on average, with every clear sign right, which narrowly fails a mark that was set beforehand. It was worst in iron and for both vacancies that were checked, whose contractions came out about twice the measured ones. No compound was checked. The series' departures from straight lines depend on the k-mesh, and are unsure.", "definitions": "Strain and stress are positive in tension. The conventional cell's a lies along x and its b in the plane of x and y, and tensors are listed as xx, yy, zz, yz, xz and xy. The elastic dipole is minus the formation energy's slope in the strain, with the atoms' chemical potentials fixed. The relaxation volume is that energy's slope in the pressure, where 1 Å³ is 6.24 meV/GPa. It's the crystal's change of volume at a fixed number of sites. An atom's listed neighbours are only its nearest, and may leave out bonds that are over about a tenth longer. Under biaxial strain the crystal is a film on the named plane with a free face, and under uniaxial stress a bar along the named direction with free sides, both by linear elasticity.", "notes": [], "host_crystal": {"space_group": "Fm-3m", "a_b_c_Å": {"PBEsol": [4.204, 4.204, 4.204], "r²SCAN": [4.232, 4.232, 4.232], "RPBE": [4.274, 4.274, 4.274]}, "volume_per_atom_Å3": {"PBEsol": 9.29, "r²SCAN": 9.47, "RPBE": 9.76}, "bulk_modulus_GPa": {"PBEsol": 301, "r²SCAN": 296, "RPBE": 262}, "elastic_constants_in_PBEsol_GPa": {"C11": 644, "C12": 129, "C44": 173}}, "structure_in_PBEsol": {"point_group_within_0.04_Å": "m-3m", "in_words": "One Y has 6 N at 2.22 Å, and lies on a site of Ti, which in the perfect crystal has 6 neighbours at a mean 2.10 Å.", "nearest_atoms_Å": ["Y 0.00 0.00 0.00", "N 2.22 0.00 0.00", "N 0.00 0.00 -2.22", "N 0.00 0.00 2.22", "N 0.00 -2.22 0.00", "N 0.00 2.22 0.00", "N -2.22 0.00 0.00"]}, "Bader_charges_and_volumes_in_PBEsol": "Y +1.69 e and 10.9 Å³; the perfect host's N -1.73 e and 10.8 Å³; the perfect host's Ti +1.73 e and 7.8 Å³", "elastic_dipole_eV": {"PBEsol": [17.1, 17.1, 17.1, 0.0, 0.0, 0.0], "r²SCAN": [17.6, 17.6, 17.6, 0.0, 0.0, 0.0], "RPBE": [16.0, 16.0, 16.0, 0.0, 0.0, 0.0]}, "relaxation_volume_Å3": {"PBEsol": 9.1, "r²SCAN": 9.5, "RPBE": 9.8}, "slopes_of_the_formation_energy": {"meV_per_%_of_biaxial_strain": {"(0 0 1)": {"PBEsol": -273, "r²SCAN": -274, "RPBE": -247}}, "meV_per_%_of_strain_under_uniaxial_stress": {"[1 0 0]": {"PBEsol": -114, "r²SCAN": -113, "RPBE": -101}}}, "agreement_of_the_methods": "Each of the defect's volumes and slopes has 3 methods. Of the 3 that aren't close to zero, they agree on every sign, and their range is a median 10% of the largest size.", "series_in_PBEsol": {"hydrostatic_pressure": {"volume_change_%": [-1.5, 0.0, 1.5], "pressure_GPa": [4.67, 0.0, -4.36], "defect": {"change_in_formation_energy_meV": [260, 0, -253], "mean_distance_from_Y_to_its_6_nearest_N_Å": [2.213, 2.224, 2.235]}}, "biaxial_strain_on_(0 0 1)": {"strain_%": [-2.0, -1.0, 0.0, 1.0, 2.0], "stress_GPa": [-16.43, -7.69, 0.0, 6.76, 12.67], "volume_change_per_unit_strain": 1.6, "defect": {"change_in_formation_energy_meV": [588, 284, 0, -264, -511], "mean_distance_from_Y_to_its_6_nearest_N_Å": [2.2, 2.212, 2.224, 2.235, 2.247]}}, "uniaxial_stress_along_[1 0 0]": {"strain_%": [-1.0, 0.0, 1.0], "stress_GPa": [-6.35, 0.0, 5.67], "volume_change_per_unit_strain": 0.67, "defect": {"change_in_formation_energy_meV": [119, 0, -109], "mean_distance_from_Y_to_its_6_nearest_N_Å": [2.219, 2.224, 2.229]}}}, "run_times": ["PBEsol relaxation, in the DFT code (128 atoms): 67 s on 32 vCPUs (Intel Xeon).", "PBEsol relaxation and search for lower states of the perfect supercell, in the DFT code (128 atoms): 64 s on 32 vCPUs (AMD EPYC).", "PBEsol relaxation and search for lower states, in the DFT code (128 atoms): 348 s on 32 vCPUs (Intel Xeon).", "PBEsol relaxations and searches for lower states under strain of the perfect supercell, in the DFT code, 3 runs (128 atoms): 137 to 483 s each on 32 vCPUs (AMD EPYC).", "PBEsol relaxations and searches for lower states under strain, in the DFT code, 3 runs (128 atoms): 763 to 5,034 s each on 32 vCPUs (AMD EPYC, AMD EPYC 9755, Intel Xeon).", "r²SCAN relaxation and search for lower states of the perfect supercell, in the DFT code (128 atoms): 95 s on 32 vCPUs (AMD EPYC).", "r²SCAN relaxation and search for lower states, in the DFT code (128 atoms): 579 s on 32 vCPUs (AMD EPYC).", "RPBE relaxation and search for lower states of the perfect supercell, in the DFT code (128 atoms): 60 s on 32 vCPUs (AMD EPYC).", "RPBE relaxation and search for lower states, in the DFT code (128 atoms): 366 s on 32 vCPUs (Intel Xeon)."]}